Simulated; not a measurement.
{"material": "amorphous Er₀.₆Al₀.₄O₁.₅ on 4H-SiC", "family": "amorphous insulators on GaN and silicon carbide", "design": {"channel": "4H-SiC", "host": "Er", "guest": "Al", "share": 0.4, "nitrogen": 0}, "what": "one periodic stack of amorphous Er₀.₆Al₀.₄O₁.₅ and 4H-SiC(0001), with two interfaces", "formula": "Al16Er24C120H24O72Si120", "method": "Quenched from the melt with the learned potential PET-MAD, and partly relaxed in r²SCAN (our DFT code) with the channel's inner planes held. The barriers use this stack's line-up, HSE06 edges for the channel, and dielectric-dependent PBE0 edges for the vibrating glass. The channel is two mirrored halves, whose backs are capped with hydrogen and face each other across a gap.", "check_against_measurements": {"summary": "Barriers for holes were compared with 18 photoemission values from three groups, mostly of simple oxides on GaN. A change of insulator within one group's values was 0.63 eV off, against 1.03 eV for predicting no change, but among the metal oxides alone it was hardly better than predicting no change. Barriers for electrons failed the same check (1.6 eV off, no better than no change), and oxynitrides, the interface's own dipole and the other properties are unchecked.", "properties": {"barrier for holes": {"bar": "missed, with an error in a change of 0.63 eV, where 0.5 was allowed and predicting no change gives 1.03", "least_change_taken_as_resolved": "0.65 eV"}}, "failed": {"barrier for electrons": "an error in a change of 1.63 eV, against a bar of 0.50 and 1.60 for predicting no change"}}, "known_limit": "Against 12 measured cases on GaN and SiC, ten of this method's conduction edges were within about 0.8 eV, as often high as low. MgO's was about 3 eV too low, and that of an oxide of Al and Ti 1.5 eV too high. So a change in the barrier for electrons between insulators was no better than predicting none. Where our DFT code holds a lanthanide's 4f shell in the core, it uses pslibrary's PAW files with an added f projector. That projector was set by agreement with VASP, so a repeat in VASP isn't wholly independent.", "caveats": ["The learned potential treated Er as Y. DFT has Er with its 4f shell in the core, so the edges leave out any 4f levels.", "By our own rule, a cell is partly crystallised if its cations' strongest Bragg peak is over half a perfect crystal's. Glassy ones have 0.15 to 0.4 of it, and some lie between.", "The hybrid's gaps of these glasses can miss those of real films by about 2 eV either way. Silica's is 9.9 eV against a measured 8.9 (Afanas'ev and Stesmans, 2000), and MgO's barriers on GaN are 2.3 eV for holes and 0.1 for electrons, against a measured 1.2 and 2.8 (Supardan and colleagues, 2019)."], "quench_ps": 13.8, "partly_crystallised": false, "strongest_bragg_peak_of_the_cations": 0.336, "barriers_ev": {"electrons": 0.454, "holes": 2.75}, "r2scan_gap_at_one_k_point_ev": 2.958, "largest_force_left_ev_angstrom": 0.062, "structure_from_learned_potential": {"lattice_angstrom": [[9.228, 5.328, 0.0], [-9.228, 5.328, 0.0], [0.0, 0.0, 45.148]], "sites_fractional": [["Si", 0.0066, 0.506, 0.6068], ["Si", 0.1686, 0.8362, 0.6088], ["Si", 0.0001, 0.0002, 0.6065], ["Si", 0.1634, 0.3304, 0.6063], ["Si", 0.3363, 0.6762, 0.6081], ["Si", 0.3287, 0.165, 0.6065], ["Si", 0.5024, 0.501, 0.6071], ["Si", 0.666, 0.835, 0.6067], ["Si", 0.5042, 0.0095, 0.6066], ["Si", 0.6723, 0.3373, 0.6073], ["Si", 0.8309, 0.668, 0.6081], ["Si", 0.8354, 0.172, 0.6078], ["C", 0.1709, 0.673, 0.5932], ["C", 0.3329, 0.0017, 0.5933], ["C", 0.1653, 0.1664, 0.5921], ["C", 0.3336, 0.5029, 0.595], ["C", 0.5021, 0.839, 0.5934], ["C", 0.5, 0.3328, 0.5941], ["C", 0.6659, 0.6677, 0.5929], ["C", 0.8336, 0.0024, 0.5938], ["C", 0.6709, 0.1719, 0.5927], ["C", 0.8364, 0.5046, 0.5936], ["C", 0.9999, 0.833, 0.5941], ["C", 0.0012, 0.3357, 0.5928], ["Si", 0.1676, 0.6682, 0.5515], ["Si", 0.3328, 0.9999, 0.5514], ["Si", 0.1663, 0.1664, 0.5507], ["Si", 0.3333, 0.5008, 0.5518], ["Si", 0.5001, 0.8342, 0.5514], ["Si", 0.5, 0.333, 0.5516], ["Si", 0.6666, 0.6667, 0.5512], ["Si", 0.8332, 0.0006, 0.5515], ["Si", 0.6677, 0.1677, 0.5512], ["Si", 0.8339, 0.501, 0.5516], ["Si", 0.0, 0.8327, 0.5517], ["Si", 0.9998, 0.3335, 0.5512], ["C", 0.1667, 0.5, 0.5374], ["C", 0.3333, 0.8333, 0.5374], ["C", 0.1667, 1.0, 0.5374], ["C", 0.3333, 0.3333, 0.5374], ["C", 0.5, 0.6667, 0.5374], ["C", 0.5, 0.1667, 0.5374], ["C", 0.6667, 0.5, 0.5374], ["C", 0.8333, 0.8333, 0.5374], ["C", 0.6667, 1.0, 0.5374], ["C", 0.8333, 0.3333, 0.5374], ["C", 0.0, 0.6667, 0.5374], ["C", 0.0, 0.1667, 0.5374], ["Si", 0.1667, 0.5, 0.4954], ["Si", 0.3333, 0.8333, 0.4954], ["Si", 0.1667, 1.0, 0.4954], ["Si", 0.3333, 0.3333, 0.4954], ["Si", 0.5, 0.6667, 0.4954], ["Si", 0.5, 0.1667, 0.4954], ["Si", 0.6667, 0.5, 0.4954], ["Si", 0.8333, 0.8333, 0.4954], ["Si", 0.6667, 1.0, 0.4954], ["Si", 0.8333, 0.3333, 0.4954], ["Si", 0.0, 0.6667, 0.4954], ["Si", 0.0, 0.1667, 0.4954], ["C", 0.1667, 0.6667, 0.4815], ["C", 0.3333, 0.0, 0.4815], ["C", 0.1667, 0.1667, 0.4815], ["C", 0.3333, 0.5, 0.4815], ["C", 0.5, 0.8333, 0.4815], ["C", 0.5, 0.3333, 0.4815], ["C", 0.6667, 0.6667, 0.4815], ["C", 0.8333, 0.0, 0.4815], ["C", 0.6667, 0.1667, 0.4815], ["C", 0.8333, 0.5, 0.4815], ["C", 0.0, 0.8333, 0.4815], ["C", 0.0, 0.3333, 0.4815], ["Si", 0.1667, 0.6667, 0.4397], ["Si", 0.3333, 0.0, 0.4397], ["Si", 0.1667, 0.1667, 0.4397], ["Si", 0.3333, 0.5, 0.4397], ["Si", 0.5, 0.8333, 0.4397], ["Si", 0.5, 0.3333, 0.4397], ["Si", 0.6667, 0.6667, 0.4397], ["Si", 0.8333, 0.0, 0.4397], ["Si", 0.6667, 0.1667, 0.4397], ["Si", 0.8333, 0.5, 0.4397], ["Si", 0.0, 0.8333, 0.4397], ["Si", 0.0, 0.3333, 0.4397], ["C", 1.0, 0.5, 0.4259], ["C", 0.1667, 0.8333, 0.4259], ["C", 0.0, 0.0, 0.4259], ["C", 0.1667, 0.3333, 0.4259], ["C", 0.3333, 0.6667, 0.4259], ["C", 0.3333, 0.1667, 0.4259], ["C", 0.5, 0.5, 0.4259], ["C", 0.6667, 0.8333, 0.4259], ["C", 0.5, 1.0, 0.4259], ["C", 0.6667, 0.3333, 0.4259], ["C", 0.8333, 0.6667, 0.4259], ["C", 0.8333, 0.1667, 0.4259], ["Si", 1.0, 0.5, 0.3839], ["Si", 0.1667, 0.8333, 0.3839], ["Si", 0.0, 0.0, 0.3839], ["Si", 0.1667, 0.3333, 0.3839], ["Si", 0.3333, 0.6667, 0.3839], ["Si", 0.3333, 0.1667, 0.3839], ["Si", 0.5, 0.5, 0.3839], ["Si", 0.6667, 0.8333, 0.3839], ["Si", 0.5, 1.0, 0.3839], ["Si", 0.6667, 0.3333, 0.3839], ["Si", 0.8333, 0.6667, 0.3839], ["Si", 0.8333, 0.1667, 0.3839], ["C", 0.1667, 0.6667, 0.3699], ["C", 0.3333, 0.0, 0.3699], ["C", 0.1667, 0.1667, 0.3699], ["C", 0.3333, 0.5, 0.3699], ["C", 0.5, 0.8333, 0.3699], ["C", 0.5, 0.3333, 0.3699], ["C", 0.6667, 0.6667, 0.3699], ["C", 0.8333, 0.0, 0.3699], ["C", 0.6667, 0.1667, 0.3699], ["C", 0.8333, 0.5, 0.3699], ["C", 0.0, 0.8333, 0.3699], ["C", 0.0, 0.3333, 0.3699], ["H", 0.1667, 0.6667, 0.3462], ["H", 0.3333, 0.0, 0.3462], ["H", 0.1667, 0.1667, 0.3462], ["H", 0.3333, 0.5, 0.3462], ["H", 0.5, 0.8333, 0.3462], ["H", 0.5, 0.3333, 0.3462], ["H", 0.6667, 0.6667, 0.3462], ["H", 0.8333, 0.0, 0.3462], ["H", 0.6667, 0.1667, 0.3462], ["H", 0.8333, 0.5, 0.3462], ["H", 0.0, 0.8333, 0.3462], ["H", 0.0, 0.3333, 0.3462], ["Si", 0.0011, 0.5037, 0.0007], ["Si", 0.1647, 0.8355, 0.9983], ["Si", 0.996, 0.9993, 0.0011], ["Si", 0.1693, 0.3333, 0.0004], ["Si", 0.3305, 0.6652, 0.0002], ["Si", 0.3338, 0.1694, 0.997], ["Si", 0.504, 0.5018, 0.9981], ["Si", 0.664, 0.8344, 0.0003], ["Si", 0.4948, 0.9958, 0.9986], ["Si", 0.6702, 0.3429, 0.9998], ["Si", 0.8362, 0.672, 0.0028], ["Si", 0.8353, 0.168, 0.0017], ["C", 0.1663, 0.6693, 0.0139], ["C", 0.3331, 0.0026, 0.0124], ["C", 0.1669, 0.1663, 0.0132], ["C", 0.336, 0.4993, 0.0131], ["C", 0.4981, 0.8334, 0.014], ["C", 0.5007, 0.3352, 0.013], ["C", 0.6652, 0.6684, 0.0139], ["C", 0.8301, 0.0006, 0.0149], ["C", 0.6659, 0.1693, 0.0117], ["C", 0.8349, 0.5029, 0.0149], ["C", 0.0014, 0.8369, 0.0151], ["C", 0.0022, 0.3348, 0.0142], ["Si", 0.1666, 0.6676, 0.0555], ["Si", 0.3331, 0.0005, 0.0548], ["Si", 0.1673, 0.1665, 0.0554], ["Si", 0.3343, 0.4997, 0.0554], ["Si", 0.4994, 0.8335, 0.0557], ["Si", 0.4998, 0.3335, 0.0552], ["Si", 0.6656, 0.6666, 0.0558], ["Si", 0.8326, 0.9999, 0.0563], ["Si", 0.6659, 0.167, 0.0552], ["Si", 0.8335, 0.5003, 0.0563], ["Si", 0.0009, 0.8342, 0.0562], ["Si", 0.0008, 0.3336, 0.0561], ["C", 0.1667, 0.5, 0.0696], ["C", 0.3333, 0.8333, 0.0696], ["C", 0.1667, 1.0, 0.0696], ["C", 0.3333, 0.3333, 0.0696], ["C", 0.5, 0.6667, 0.0696], ["C", 0.5, 0.1667, 0.0696], ["C", 0.6667, 0.5, 0.0696], ["C", 0.8333, 0.8333, 0.0696], ["C", 0.6667, 1.0, 0.0696], ["C", 0.8333, 0.3333, 0.0696], ["C", 0.0, 0.6667, 0.0696], ["C", 0.0, 0.1667, 0.0696], ["Si", 0.1667, 0.5, 0.1115], ["Si", 0.3333, 0.8333, 0.1115], ["Si", 0.1667, 1.0, 0.1115], ["Si", 0.3333, 0.3333, 0.1115], ["Si", 0.5, 0.6667, 0.1115], ["Si", 0.5, 0.1667, 0.1115], ["Si", 0.6667, 0.5, 0.1115], ["Si", 0.8333, 0.8333, 0.1115], ["Si", 0.6667, 1.0, 0.1115], ["Si", 0.8333, 0.3333, 0.1115], ["Si", 0.0, 0.6667, 0.1115], ["Si", 0.0, 0.1667, 0.1115], ["C", 0.1667, 0.6667, 0.1255], ["C", 0.3333, 0.0, 0.1255], ["C", 0.1667, 0.1667, 0.1255], ["C", 0.3333, 0.5, 0.1255], ["C", 0.5, 0.8333, 0.1255], ["C", 0.5, 0.3333, 0.1255], ["C", 0.6667, 0.6667, 0.1255], ["C", 0.8333, 0.0, 0.1255], ["C", 0.6667, 0.1667, 0.1255], ["C", 0.8333, 0.5, 0.1255], ["C", 0.0, 0.8333, 0.1255], ["C", 0.0, 0.3333, 0.1255], ["Si", 0.1667, 0.6667, 0.1673], ["Si", 0.3333, 0.0, 0.1673], ["Si", 0.1667, 0.1667, 0.1673], ["Si", 0.3333, 0.5, 0.1673], ["Si", 0.5, 0.8333, 0.1673], ["Si", 0.5, 0.3333, 0.1673], ["Si", 0.6667, 0.6667, 0.1673], ["Si", 0.8333, 0.0, 0.1673], ["Si", 0.6667, 0.1667, 0.1673], ["Si", 0.8333, 0.5, 0.1673], ["Si", 0.0, 0.8333, 0.1673], ["Si", 0.0, 0.3333, 0.1673], ["C", 1.0, 0.5, 0.1811], ["C", 0.1667, 0.8333, 0.1811], ["C", 0.0, 0.0, 0.1811], ["C", 0.1667, 0.3333, 0.1811], ["C", 0.3333, 0.6667, 0.1811], ["C", 0.3333, 0.1667, 0.1811], ["C", 0.5, 0.5, 0.1811], ["C", 0.6667, 0.8333, 0.1811], ["C", 0.5, 1.0, 0.1811], ["C", 0.6667, 0.3333, 0.1811], ["C", 0.8333, 0.6667, 0.1811], ["C", 0.8333, 0.1667, 0.1811], ["Si", 1.0, 0.5, 0.2231], ["Si", 0.1667, 0.8333, 0.2231], ["Si", 0.0, 0.0, 0.2231], ["Si", 0.1667, 0.3333, 0.2231], ["Si", 0.3333, 0.6667, 0.2231], ["Si", 0.3333, 0.1667, 0.2231], ["Si", 0.5, 0.5, 0.2231], ["Si", 0.6667, 0.8333, 0.2231], ["Si", 0.5, 1.0, 0.2231], ["Si", 0.6667, 0.3333, 0.2231], ["Si", 0.8333, 0.6667, 0.2231], ["Si", 0.8333, 0.1667, 0.2231], ["C", 0.1667, 0.6667, 0.237], ["C", 0.3333, 0.0, 0.237], ["C", 0.1667, 0.1667, 0.237], ["C", 0.3333, 0.5, 0.237], ["C", 0.5, 0.8333, 0.237], ["C", 0.5, 0.3333, 0.237], ["C", 0.6667, 0.6667, 0.237], ["C", 0.8333, 0.0, 0.237], ["C", 0.6667, 0.1667, 0.237], ["C", 0.8333, 0.5, 0.237], ["C", 0.0, 0.8333, 0.237], ["C", 0.0, 0.3333, 0.237], ["H", 0.1667, 0.6667, 0.2607], ["H", 0.3333, 0.0, 0.2607], ["H", 0.1667, 0.1667, 0.2607], ["H", 0.3333, 0.5, 0.2607], ["H", 0.5, 0.8333, 0.2607], ["H", 0.5, 0.3333, 0.2607], ["H", 0.6667, 0.6667, 0.2607], ["H", 0.8333, 0.0, 0.2607], ["H", 0.6667, 0.1667, 0.2607], ["H", 0.8333, 0.5, 0.2607], ["H", 0.0, 0.8333, 0.2607], ["H", 0.0, 0.3333, 0.2607], ["O", 0.1399, 0.1196, 0.8131], ["Er", 0.46, 0.7825, 0.931], ["Er", 0.9875, 0.8248, 0.9324], ["O", 0.5076, 0.0276, 0.6423], ["Er", 0.8346, 0.6516, 0.8631], ["O", 0.7024, 0.0276, 0.917], ["O", 0.5238, 0.5023, 0.9609], ["Al", 0.718, 0.6829, 0.7814], ["O", 0.665, 0.8261, 0.6433], ["O", 0.3096, 0.1625, 0.6434], ["O", 0.9173, 0.4559, 0.7501], ["O", 0.4601, 0.8879, 0.8085], ["Al", 0.4621, 0.5951, 0.8708], ["Er", 0.8761, 0.3837, 0.6752], ["Er", 0.6969, 0.9425, 0.8225], ["O", 0.5944, 0.5687, 0.7522], ["O", 0.5763, 0.2922, 0.7618], ["Er", 0.9084, 0.1264, 0.8861], ["O", 0.3986, 0.4101, 0.8012], ["O", 0.0218, 0.5104, 0.6422], ["O", 0.9064, 0.4956, 0.8665], ["O", 0.8507, 0.1722, 0.9637], ["Er", 0.122, 0.6298, 0.7304], ["Er", 0.3128, 0.3231, 0.9272], ["O", 0.5687, 0.5214, 0.8619], ["O", 0.6914, 0.1779, 0.8465], ["O", 0.7073, 0.5852, 0.8131], ["Al", 0.3616, 0.7109, 0.831], ["O", 0.6813, 0.343, 0.6435], ["O", 0.4282, 0.9899, 0.7577], ["O", 0.0626, 0.3105, 0.771], ["Al", 0.0085, 0.3438, 0.9505], ["O", 0.2925, 0.2998, 0.6933], ["O", 0.7818, 0.7909, 0.6939], ["O", 0.6858, 0.8284, 0.7824], ["Er", 0.7743, 0.5299, 0.7343], ["O", 0.7791, 0.6178, 0.9121], ["O", 0.2339, 0.0982, 0.7511], ["O", 0.0683, 0.8306, 0.8849], ["O", 0.2048, 0.7146, 0.8464], ["Al", 0.0935, 0.6652, 0.8112], ["O", 0.1695, 0.1993, 0.8896], ["O", 0.9676, 0.9884, 0.9655], ["O", 0.0338, 0.072, 0.6944], ["O", 0.8326, 0.6701, 0.9669], ["O", 0.9011, 0.958, 0.9136], ["Al", 0.8159, 0.989, 0.9442], ["Al", 0.8652, 0.3516, 0.8426], ["O", 0.3298, 0.6592, 0.9648], ["Al", 0.2364, 0.8417, 0.8756], ["O", 0.4936, 0.987, 0.9622], ["Al", 0.6566, 0.6773, 0.6646], ["Er", 0.5446, 0.1365, 0.7977], ["O", 0.3616, 0.7152, 0.7428], ["O", 0.1736, 0.8423, 0.6455], ["O", 0.6814, 0.3477, 0.7032], ["Er", 0.121, 0.031, 0.8568], ["Er", 0.1324, 0.519, 0.8827], ["O", 0.2823, 0.7523, 0.9017], ["Al", 0.1602, 0.1643, 0.6641], ["Al", 0.3488, 0.8038, 0.7753], ["O", 0.3962, 0.5605, 0.9071], ["Er", 0.4983, 0.2917, 0.6733], ["O", 0.9937, 0.4853, 0.9648], ["Al", 0.9161, 0.3438, 0.7777], ["Al", 0.5407, 0.4449, 0.8262], ["O", 0.3475, 0.018, 0.8617], ["Er", 0.8064, 0.0094, 0.6766], ["Er", 0.998, 0.8145, 0.6788], ["O", 0.1608, 0.3329, 0.963], ["O", 0.6819, 0.3679, 0.9626], ["Er", 0.3041, 0.5012, 0.6715], ["O", 0.7529, 0.1743, 0.7819], ["O", 0.2979, 0.5265, 0.8498], ["O", 0.5144, 0.5058, 0.6441], ["O", 0.8143, 0.6742, 0.6447], ["O", 0.5282, 0.7677, 0.8521], ["O", 0.9427, 0.607, 0.6998], ["Er", 0.6416, 0.1484, 0.728], ["O", 0.5488, 0.2368, 0.8999], ["O", 0.1304, 0.4628, 0.7027], ["Er", 0.4114, 0.341, 0.7573], ["O", 0.3357, 0.1887, 0.9612], ["O", 0.8387, 0.1794, 0.6442], ["O", 0.1489, 0.8366, 0.9632], ["O", 0.001, 0.3072, 0.8501], ["Er", 0.578, 0.757, 0.73], ["Er", 0.0714, 0.2542, 0.7231], ["O", 0.9503, 0.4604, 0.8094], ["O", 0.161, 0.3111, 0.6429], ["O", 0.6666, 0.845, 0.9635], ["O", 0.8569, 0.2009, 0.7078], ["O", 0.8772, 0.972, 0.8495], ["O", 0.2522, 0.6275, 0.7989], ["O", 0.1639, 0.7772, 0.776], ["O", 0.5114, 0.6146, 0.6926], ["O", 0.3442, 0.6927, 0.6447], ["O", 0.0101, 0.0073, 0.643], ["Al", 0.5244, 0.1775, 0.864], ["O", 0.5194, 0.2727, 0.8321], ["Er", 0.0665, 0.9216, 0.7836], ["Er", 0.631, 0.1728, 0.9352], ["Er", 0.1741, 0.3463, 0.8149], ["O", 0.5949, 0.9418, 0.7032], ["O", 0.1966, 0.8519, 0.7105], ["O", 0.0017, 0.3375, 0.9127], ["Er", 0.3797, 0.8859, 0.6746], ["Al", 0.3097, 0.0093, 0.7314], ["Al", 0.6951, 0.5332, 0.9452], ["O", 0.0163, 0.7787, 0.8234], ["O", 0.8806, 0.7416, 0.7617], ["O", 0.4341, 0.0981, 0.7023]]}, "structure_after_r2scan": {"lattice_angstrom": [[9.228, 5.328, 0.0], [-9.228, 5.328, 0.0], [0.0, 0.0, 45.148]], "sites_fractional": [["Si", 0.0055, 0.5037, 0.6071], ["Si", 0.1694, 0.8343, 0.6088], ["Si", 0.0007, 0.9989, 0.6066], ["Si", 0.1645, 0.329, 0.6066], ["Si", 0.3359, 0.6724, 0.6083], ["Si", 0.3297, 0.1636, 0.6064], ["Si", 0.5036, 0.4996, 0.6071], ["Si", 0.6668, 0.8333, 0.6068], ["Si", 0.5036, 0.0071, 0.6068], ["Si", 0.6722, 0.3352, 0.6073], ["Si", 0.8322, 0.6664, 0.6077], ["Si", 0.8352, 0.1693, 0.6079], ["C", 0.1707, 0.6703, 0.5934], ["C", 0.3333, 0.0002, 0.5932], ["C", 0.166, 0.1654, 0.5922], ["C", 0.3343, 0.5009, 0.5951], ["C", 0.502, 0.8368, 0.5937], ["C", 0.5006, 0.3316, 0.594], ["C", 0.6669, 0.6667, 0.5929], ["C", 0.8341, 0.0007, 0.5938], ["C", 0.6705, 0.1696, 0.5929], ["C", 0.8361, 0.5026, 0.5935], ["C", 0.001, 0.832, 0.5941], ["C", 0.0017, 0.334, 0.5932], ["Si", 0.1676, 0.6677, 0.5516], ["Si", 0.3329, 0.9996, 0.5514], ["Si", 0.1663, 0.1661, 0.5509], ["Si", 0.3333, 0.5004, 0.5519], ["Si", 0.5001, 0.8339, 0.5516], ["Si", 0.5001, 0.3327, 0.5516], ["Si", 0.6667, 0.6665, 0.5512], ["Si", 0.8333, 0.0003, 0.5516], ["Si", 0.6676, 0.1672, 0.5513], ["Si", 0.8338, 0.5006, 0.5516], ["Si", 0.0003, 0.8326, 0.5517], ["Si", 1.0, 0.3331, 0.5514], ["C", 0.1667, 0.5, 0.5374], ["C", 0.3333, 0.8333, 0.5374], ["C", 0.1667, 1.0, 0.5374], ["C", 0.3333, 0.3333, 0.5374], ["C", 0.5, 0.6667, 0.5374], ["C", 0.5, 0.1667, 0.5374], ["C", 0.6667, 0.5, 0.5374], ["C", 0.8333, 0.8333, 0.5374], ["C", 0.6667, 1.0, 0.5374], ["C", 0.8333, 0.3333, 0.5374], ["C", 0.0, 0.6667, 0.5374], ["C", 0.0, 0.1667, 0.5374], ["Si", 0.1667, 0.5, 0.4954], ["Si", 0.3333, 0.8333, 0.4954], ["Si", 0.1667, 1.0, 0.4954], ["Si", 0.3333, 0.3333, 0.4954], ["Si", 0.5, 0.6667, 0.4954], ["Si", 0.5, 0.1667, 0.4954], ["Si", 0.6667, 0.5, 0.4954], ["Si", 0.8333, 0.8333, 0.4954], ["Si", 0.6667, 1.0, 0.4954], ["Si", 0.8333, 0.3333, 0.4954], ["Si", 0.0, 0.6667, 0.4954], ["Si", 0.0, 0.1667, 0.4954], ["C", 0.1667, 0.6667, 0.4815], ["C", 0.3333, 0.0, 0.4815], ["C", 0.1667, 0.1667, 0.4815], ["C", 0.3333, 0.5, 0.4815], ["C", 0.5, 0.8333, 0.4815], ["C", 0.5, 0.3333, 0.4815], ["C", 0.6667, 0.6667, 0.4815], ["C", 0.8333, 0.0, 0.4815], ["C", 0.6667, 0.1667, 0.4815], ["C", 0.8333, 0.5, 0.4815], ["C", 0.0, 0.8333, 0.4815], ["C", 0.0, 0.3333, 0.4815], ["Si", 0.1667, 0.6667, 0.4397], ["Si", 0.3333, 0.0, 0.4397], ["Si", 0.1667, 0.1667, 0.4397], ["Si", 0.3333, 0.5, 0.4397], ["Si", 0.5, 0.8333, 0.4397], ["Si", 0.5, 0.3333, 0.4397], ["Si", 0.6667, 0.6667, 0.4397], ["Si", 0.8333, 0.0, 0.4397], ["Si", 0.6667, 0.1667, 0.4397], ["Si", 0.8333, 0.5, 0.4397], ["Si", 0.0, 0.8333, 0.4397], ["Si", 0.0, 0.3333, 0.4397], ["C", 1.0, 0.5, 0.4259], ["C", 0.1667, 0.8333, 0.4259], ["C", 0.0, 0.0, 0.4259], ["C", 0.1667, 0.3333, 0.4259], ["C", 0.3333, 0.6667, 0.4259], ["C", 0.3333, 0.1667, 0.4259], ["C", 0.5, 0.5, 0.4259], ["C", 0.6667, 0.8333, 0.4259], ["C", 0.5, 1.0, 0.4259], ["C", 0.6667, 0.3333, 0.4259], ["C", 0.8333, 0.6667, 0.4259], ["C", 0.8333, 0.1667, 0.4259], ["Si", 1.0, 0.5, 0.3839], ["Si", 0.1667, 0.8333, 0.3839], ["Si", 0.0, 0.0, 0.3839], ["Si", 0.1667, 0.3333, 0.3839], ["Si", 0.3333, 0.6667, 0.3839], ["Si", 0.3333, 0.1667, 0.3839], ["Si", 0.5, 0.5, 0.3839], ["Si", 0.6667, 0.8333, 0.3839], ["Si", 0.5, 1.0, 0.3839], ["Si", 0.6667, 0.3333, 0.3839], ["Si", 0.8333, 0.6667, 0.3839], ["Si", 0.8333, 0.1667, 0.3839], ["C", 0.1667, 0.6667, 0.3699], ["C", 0.3333, 0.0, 0.3699], ["C", 0.1667, 0.1667, 0.3699], ["C", 0.3333, 0.5, 0.3699], ["C", 0.5, 0.8333, 0.3699], ["C", 0.5, 0.3333, 0.3699], ["C", 0.6667, 0.6667, 0.3699], ["C", 0.8333, 0.0, 0.3699], ["C", 0.6667, 0.1667, 0.3699], ["C", 0.8333, 0.5, 0.3699], ["C", 0.0, 0.8333, 0.3699], ["C", 0.0, 0.3333, 0.3699], ["H", 0.1667, 0.6667, 0.3462], ["H", 0.3333, 0.0, 0.3462], ["H", 0.1667, 0.1667, 0.3462], ["H", 0.3333, 0.5, 0.3462], ["H", 0.5, 0.8333, 0.3462], ["H", 0.5, 0.3333, 0.3462], ["H", 0.6667, 0.6667, 0.3462], ["H", 0.8333, 0.0, 0.3462], ["H", 0.6667, 0.1667, 0.3462], ["H", 0.8333, 0.5, 0.3462], ["H", 0.0, 0.8333, 0.3462], ["H", 0.0, 0.3333, 0.3462], ["Si", 0.999, 0.4994, 1.0], ["Si", 0.163, 0.8321, 0.9979], ["Si", 0.9952, 0.9961, 0.0006], ["Si", 0.1682, 0.3303, 0.0015], ["Si", 0.329, 0.6614, 0.0002], ["Si", 0.3314, 0.1667, 0.9968], ["Si", 0.5025, 0.4984, 0.9981], ["Si", 0.6624, 0.8304, 0.0002], ["Si", 0.4934, 0.9915, 0.9978], ["Si", 0.667, 0.3364, 0.9994], ["Si", 0.8339, 0.6678, 0.0022], ["Si", 0.8341, 0.1648, 0.0015], ["C", 0.1645, 0.6658, 0.0134], ["C", 0.332, 0.9996, 0.0117], ["C", 0.1651, 0.1629, 0.0135], ["C", 0.3352, 0.497, 0.0134], ["C", 0.4966, 0.8299, 0.0137], ["C", 0.499, 0.3316, 0.0128], ["C", 0.6645, 0.6655, 0.0139], ["C", 0.8292, 0.9976, 0.0145], ["C", 0.6643, 0.165, 0.0115], ["C", 0.833, 0.499, 0.0142], ["C", 0.9996, 0.8332, 0.0146], ["C", 0.0004, 0.3322, 0.0143], ["Si", 0.1661, 0.6669, 0.0553], ["Si", 0.333, 0.0, 0.0545], ["Si", 0.1668, 0.1656, 0.0555], ["Si", 0.3344, 0.4994, 0.0555], ["Si", 0.4991, 0.8329, 0.0555], ["Si", 0.4995, 0.3329, 0.055], ["Si", 0.6655, 0.6662, 0.0557], ["Si", 0.8324, 0.9993, 0.0561], ["Si", 0.6655, 0.1662, 0.055], ["Si", 0.8333, 0.4997, 0.0559], ["Si", 0.0004, 0.8335, 0.0559], ["Si", 0.0003, 0.3332, 0.0561], ["C", 0.1667, 0.5, 0.0696], ["C", 0.3333, 0.8333, 0.0696], ["C", 0.1667, 1.0, 0.0696], ["C", 0.3333, 0.3333, 0.0696], ["C", 0.5, 0.6667, 0.0696], ["C", 0.5, 0.1667, 0.0696], ["C", 0.6667, 0.5, 0.0696], ["C", 0.8333, 0.8333, 0.0696], ["C", 0.6667, 1.0, 0.0696], ["C", 0.8333, 0.3333, 0.0696], ["C", 0.0, 0.6667, 0.0696], ["C", 0.0, 0.1667, 0.0696], ["Si", 0.1667, 0.5, 0.1115], ["Si", 0.3333, 0.8333, 0.1115], ["Si", 0.1667, 1.0, 0.1115], ["Si", 0.3333, 0.3333, 0.1115], ["Si", 0.5, 0.6667, 0.1115], ["Si", 0.5, 0.1667, 0.1115], ["Si", 0.6667, 0.5, 0.1115], ["Si", 0.8333, 0.8333, 0.1115], ["Si", 0.6667, 1.0, 0.1115], ["Si", 0.8333, 0.3333, 0.1115], ["Si", 0.0, 0.6667, 0.1115], ["Si", 0.0, 0.1667, 0.1115], ["C", 0.1667, 0.6667, 0.1255], ["C", 0.3333, 0.0, 0.1255], ["C", 0.1667, 0.1667, 0.1255], ["C", 0.3333, 0.5, 0.1255], ["C", 0.5, 0.8333, 0.1255], ["C", 0.5, 0.3333, 0.1255], ["C", 0.6667, 0.6667, 0.1255], ["C", 0.8333, 0.0, 0.1255], ["C", 0.6667, 0.1667, 0.1255], ["C", 0.8333, 0.5, 0.1255], ["C", 0.0, 0.8333, 0.1255], ["C", 0.0, 0.3333, 0.1255], ["Si", 0.1667, 0.6667, 0.1673], ["Si", 0.3333, 0.0, 0.1673], ["Si", 0.1667, 0.1667, 0.1673], ["Si", 0.3333, 0.5, 0.1673], ["Si", 0.5, 0.8333, 0.1673], ["Si", 0.5, 0.3333, 0.1673], ["Si", 0.6667, 0.6667, 0.1673], ["Si", 0.8333, 0.0, 0.1673], ["Si", 0.6667, 0.1667, 0.1673], ["Si", 0.8333, 0.5, 0.1673], ["Si", 0.0, 0.8333, 0.1673], ["Si", 0.0, 0.3333, 0.1673], ["C", 1.0, 0.5, 0.1811], ["C", 0.1667, 0.8333, 0.1811], ["C", 0.0, 0.0, 0.1811], ["C", 0.1667, 0.3333, 0.1811], ["C", 0.3333, 0.6667, 0.1811], ["C", 0.3333, 0.1667, 0.1811], ["C", 0.5, 0.5, 0.1811], ["C", 0.6667, 0.8333, 0.1811], ["C", 0.5, 1.0, 0.1811], ["C", 0.6667, 0.3333, 0.1811], ["C", 0.8333, 0.6667, 0.1811], ["C", 0.8333, 0.1667, 0.1811], ["Si", 1.0, 0.5, 0.2231], ["Si", 0.1667, 0.8333, 0.2231], ["Si", 0.0, 0.0, 0.2231], ["Si", 0.1667, 0.3333, 0.2231], ["Si", 0.3333, 0.6667, 0.2231], ["Si", 0.3333, 0.1667, 0.2231], ["Si", 0.5, 0.5, 0.2231], ["Si", 0.6667, 0.8333, 0.2231], ["Si", 0.5, 1.0, 0.2231], ["Si", 0.6667, 0.3333, 0.2231], ["Si", 0.8333, 0.6667, 0.2231], ["Si", 0.8333, 0.1667, 0.2231], ["C", 0.1667, 0.6667, 0.237], ["C", 0.3333, 0.0, 0.237], ["C", 0.1667, 0.1667, 0.237], ["C", 0.3333, 0.5, 0.237], ["C", 0.5, 0.8333, 0.237], ["C", 0.5, 0.3333, 0.237], ["C", 0.6667, 0.6667, 0.237], ["C", 0.8333, 0.0, 0.237], ["C", 0.6667, 0.1667, 0.237], ["C", 0.8333, 0.5, 0.237], ["C", 0.0, 0.8333, 0.237], ["C", 0.0, 0.3333, 0.237], ["H", 0.1667, 0.6667, 0.2607], ["H", 0.3333, 0.0, 0.2607], ["H", 0.1667, 0.1667, 0.2607], ["H", 0.3333, 0.5, 0.2607], ["H", 0.5, 0.8333, 0.2607], ["H", 0.5, 0.3333, 0.2607], ["H", 0.6667, 0.6667, 0.2607], ["H", 0.8333, 0.0, 0.2607], ["H", 0.6667, 0.1667, 0.2607], ["H", 0.8333, 0.5, 0.2607], ["H", 0.0, 0.8333, 0.2607], ["H", 0.0, 0.3333, 0.2607], ["O", 0.1348, 0.0895, 0.8131], ["Er", 0.4542, 0.7592, 0.931], ["Er", 0.9823, 0.8038, 0.9319], ["O", 0.5046, 0.0232, 0.6426], ["Er", 0.8306, 0.6127, 0.8647], ["O", 0.7213, 0.0276, 0.9161], ["O", 0.5225, 0.4993, 0.961], ["Al", 0.7179, 0.6614, 0.7817], ["O", 0.6688, 0.8247, 0.6434], ["O", 0.3124, 0.1599, 0.6433], ["O", 0.9319, 0.4497, 0.7495], ["O", 0.4625, 0.8657, 0.8081], ["Al", 0.4574, 0.5621, 0.8702], ["Er", 0.8706, 0.3721, 0.6741], ["Er", 0.6911, 0.911, 0.8253], ["O", 0.5975, 0.5515, 0.7515], ["O", 0.5805, 0.276, 0.761], ["Er", 0.9213, 0.1045, 0.8864], ["O", 0.3963, 0.3783, 0.8006], ["O", 0.0149, 0.5078, 0.6424], ["O", 0.9043, 0.4603, 0.8669], ["O", 0.8504, 0.1683, 0.9635], ["Er", 0.1276, 0.6209, 0.7288], ["Er", 0.2813, 0.2997, 0.9277], ["O", 0.566, 0.4904, 0.8611], ["O", 0.6941, 0.1431, 0.8411], ["O", 0.7073, 0.5552, 0.8122], ["Al", 0.3597, 0.6837, 0.8301], ["O", 0.6801, 0.3383, 0.6436], ["O", 0.4359, 0.9718, 0.7568], ["O", 0.0672, 0.2904, 0.7705], ["Al", 0.0096, 0.3363, 0.9506], ["O", 0.3016, 0.2951, 0.6932], ["O", 0.7914, 0.7909, 0.693], ["O", 0.685, 0.8056, 0.7847], ["Er", 0.7796, 0.5128, 0.735], ["O", 0.775, 0.591, 0.9117], ["O", 0.2435, 0.0805, 0.752], ["O", 0.0583, 0.7945, 0.8846], ["O", 0.2019, 0.6841, 0.8461], ["Al", 0.096, 0.6428, 0.8101], ["O", 0.158, 0.1573, 0.889], ["O", 0.9697, 0.9842, 0.9648], ["O", 0.0394, 0.0741, 0.6945], ["O", 0.8272, 0.6614, 0.966], ["O", 0.8906, 0.9255, 0.9137], ["Al", 0.816, 0.9744, 0.9437], ["Al", 0.8671, 0.3211, 0.8415], ["O", 0.3268, 0.6501, 0.9647], ["Al", 0.2296, 0.8103, 0.8755], ["O", 0.4951, 0.9788, 0.9612], ["Al", 0.6626, 0.6755, 0.6643], ["Er", 0.5569, 0.1168, 0.7951], ["O", 0.3681, 0.7, 0.7416], ["O", 0.1755, 0.8385, 0.6455], ["O", 0.6838, 0.3364, 0.7031], ["Er", 0.1083, 0.9901, 0.8554], ["Er", 0.1363, 0.4926, 0.8809], ["O", 0.2789, 0.7224, 0.9012], ["Al", 0.1636, 0.1607, 0.6639], ["Al", 0.3532, 0.7841, 0.7746], ["O", 0.3844, 0.53, 0.9061], ["Er", 0.4983, 0.2768, 0.6736], ["O", 0.9908, 0.477, 0.9639], ["Al", 0.9234, 0.3288, 0.7759], ["Al", 0.541, 0.4138, 0.8252], ["O", 0.3401, 0.9861, 0.8615], ["Er", 0.8144, 0.0051, 0.6763], ["Er", 0.9986, 0.8004, 0.6783], ["O", 0.1597, 0.3279, 0.9644], ["O", 0.6752, 0.354, 0.9619], ["Er", 0.3158, 0.4961, 0.6714], ["O", 0.7566, 0.1631, 0.7751], ["O", 0.2958, 0.4952, 0.8482], ["O", 0.5172, 0.5047, 0.6441], ["O", 0.8187, 0.6716, 0.6445], ["O", 0.523, 0.7366, 0.8522], ["O", 0.9423, 0.5971, 0.7001], ["Er", 0.6478, 0.1366, 0.727], ["O", 0.5694, 0.2039, 0.8964], ["O", 0.1429, 0.4602, 0.702], ["Er", 0.4163, 0.3223, 0.7564], ["O", 0.3286, 0.1852, 0.9609], ["O", 0.8378, 0.1741, 0.6443], ["O", 0.146, 0.83, 0.9626], ["O", 0.0047, 0.2802, 0.8497], ["Er", 0.5848, 0.7467, 0.7298], ["Er", 0.0747, 0.2535, 0.7219], ["O", 0.9509, 0.4349, 0.809], ["O", 0.1654, 0.3102, 0.6434], ["O", 0.6633, 0.8377, 0.9633], ["O", 0.8622, 0.1969, 0.7065], ["O", 0.8776, 0.9477, 0.8504], ["O", 0.2534, 0.608, 0.7977], ["O", 0.168, 0.7587, 0.7746], ["O", 0.5201, 0.6124, 0.6926], ["O", 0.344, 0.6843, 0.6452], ["O", 0.0107, 0.0052, 0.6432], ["Al", 0.5211, 0.1395, 0.8615], ["O", 0.5213, 0.2411, 0.8303], ["Er", 0.0713, 0.8994, 0.7828], ["Er", 0.64, 0.1601, 0.935], ["Er", 0.1723, 0.3107, 0.814], ["O", 0.6037, 0.9326, 0.7031], ["O", 0.202, 0.8393, 0.7093], ["O", 0.0332, 0.3197, 0.9133], ["Er", 0.3821, 0.876, 0.674], ["Al", 0.3164, 0.9934, 0.7312], ["Al", 0.6881, 0.5182, 0.9455], ["O", 0.0241, 0.7605, 0.8227], ["O", 0.882, 0.7249, 0.7619], ["O", 0.4391, 0.0864, 0.702]]}, "definitions": "The barrier for holes is the channel's valence edge less the insulator's, and that for electrons is the insulator's conduction edge less the channel's. By our own rule, the glass's valence edge passes over one filled level for every 20 anions, which in oxides usually puts it 0.2 to 0.7 eV under the highest, and with nitrogen can put it further. Its conduction edge passes over up to as many empty levels that are spread over fewer than ten atoms.", "run_times": ["r²SCAN and HSE06 on the channel's crystal in our DFT code (8 atoms): 8 s on 16 vCPUs (Intel Xeon).", "melt, quench and vibrations of the glass with PET-MAD, 6 runs (105 atoms): 2,084 to 3,190 s each on 4 vCPUs (AMD EPYC).", "r²SCAN relaxation of the glass in our DFT code, 6 runs (105 atoms): 154 to 418 s each on 16 vCPUs (Intel Xeon).", "levels of the glass in our DFT code, once with HSE06 and twice with dielectric-dependent PBE0, 6 runs (105 atoms): 184 to 761 s each on 16 vCPUs (AMD EPYC, Intel Xeon).", "melt and quench of the insulator on the channel with PET-MAD, 10 runs (280 atoms): 566 to 3,637 s each on 16 vCPUs (AMD EPYC, Intel Xeon).", "r²SCAN relaxation of the stack in our DFT code, 10 runs (376 atoms): 188 to 374 s each on 16 vCPUs (AMD EPYC, Intel Xeon)."]}